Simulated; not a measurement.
{"material": "Pnnm CuSe₂(101) on Fm-3m TbTe(100)", "family": "joints between two conductors", "design": {"substrate": "TbTe", "film": "CuSe2", "fit": 1}, "method": "One abrupt interface between two stoichiometric slabs in vacuum, at 0 K, with the film strained to the substrate. Indices are on the axes of each space group's standard setting. Each crystal was relaxed beforehand in r²SCAN+rVV10 in VASP. The learned potential PET-MAD ranked its faces and endings, and with D3 chose the arrangement, and but for magnetic metals and some other magnets set the film's thinning and inner displacements and each slab's far face, which DFT holds as they are. r²SCAN+rVV10 in our DFT code (PAW, 480 eV, dipole correction) relaxed up to 6 Å on each side of the interface, and the same atoms of each slab alone, for up to three pairs of endings. The values are those of the pair with the highest work of separation less the cost of its two cuts, which is the potential's less what the bare slabs gain in DFT.", "check_against_measurements": {"summary": "The works were compared with published values for 30 pairs. The 6 pairs of solid elements, whose values rest on estimated surface energies, were 0.27 J/m² off (root mean square), but the 24 of a metal on a carbide, nitride or boride, mostly measured as liquid drops and then raised by 28% (the median by which the solid metals' calculated surface energies exceed their liquids' measured surface tensions), were 1.3 J/m² too high on average, and their differences hardly beat predicting none (1.15 against 1.26 J/m²). The work functions of 41 faces, nearly all of elements, were 0.31 eV off, and 0.11 eV too low on average. Works between other compounds, and the distance, are unchecked. About a fifth of the library was added after this comparison: most of its magnets, ordered alloys and semimetals, every crystal of over 24 atoms, and those with Pr, Nd or a noble gas.", "properties": {"work of separation": {"bar": "missed, with an error in a change of 1.18 J/m², against a bar of 0.45 and 1.44 for predicting no change", "least_change_taken_as_resolved": "1.45 J/m²"}, "contact potential": {"bar": "missed, with an error in a change of 0.41 eV, against a bar of 0.30 and 0.82 for predicting no change", "least_change_taken_as_resolved": "0.45 eV"}}}, "known_limit": "Where our DFT code holds a lanthanide's 4f shell in the core, it uses pslibrary's PAW files with an added f projector. That projector was set by agreement with VASP, so a repeat in VASP isn't wholly independent.", "warnings": ["The 4f electrons of Tb are held in the core, as for a trivalent atom, by pslibrary's PAW files with an added f projector that was set by agreement with VASP.", "Nothing tests how far the two crystals would react in time, or whether this interface could be grown. Other faces, endings or oxygen contents can give very different values."], "caution": "Some of these results are doubtful; see the notes after them.", "substrate": {"formula": "TbTe", "space_group": "Fm-3m", "lattice_lengths_A": [6.145, 6.145, 6.145], "face": "(100)", "cells_in_the_ending": 1, "outer_planes_before_relaxing": "TbTe, TbTe at 3.1 Å", "on_the_relaxed_bare_face": "each element's outermost atom lies at a depth of 0.0 Å for Te and 0.7 Å for Tb", "bare_work_function_eV": 3.31}, "film": {"formula": "CuSe2", "space_group": "Pnnm", "lattice_lengths_A": [5.006, 6.195, 3.737], "face": "(101)", "cells_in_the_ending": 1, "outer_planes_before_relaxing": "Se₂, Cu₂ at 0.6 Å, Se₂ at 1.1 Å, Se₂ at 3.0 Å", "on_the_relaxed_bare_face": "each element's outermost atom lies at a depth of 0.0 Å for Se and 0.8 Å for Cu", "note": "The lattice lengths are the unstrained crystal's, and the bare levels the strained film's.", "bare_work_function_eV": 5.16}, "fit": "1 cell of CuSe₂(101) on 2 of TbTe(100), with [10-1] along [001], in 37.8 Å² and 40 atoms; the film is strained by −0.8% and −1.6% in the plane and +2.0% along its normal", "values": {"work_of_separation_J_per_m2": 2.04, "shortest_distance_across_A": 2.76, "contact_potential_eV": 1.85}, "standard_errors": {}, "definitions": {"work_of_separation_J_per_m2": "The energy to part the interface into two relaxed slabs, with the film still strained.", "shortest_distance_across_A": "The shortest distance between an atom of the substrate and one of the film.", "contact_potential_eV": "The film's work function less the substrate's, on the bare faces that join."}, "search": ["the learned potential PET-MAD, with D3's dispersion, relaxed 32 placings, and has a work of separation of 1.78 J/m² for this one", "TbTe ends, before relaxing and in one cell of its face, in TbTe, TbTe at 3.1 Å", "CuSe₂ ends, before relaxing and in one cell of its face, in Se₂, Cu₂ at 0.6 Å, Se₂ at 1.1 Å, Se₂ at 3.0 Å", "the potential has no spin, and was given Y in place of Tb"], "other_endings": [], "bonding": "shortest distance across 2.76 Å (Se–Tb, the film's atom first); contacts within 1.17 times their covalent radii and 0.7 Å of both atoms' shortest: Se–Tb 18.5 per nm² at 2.76–2.92 Å, Cu–Tb 5.3 per nm² at 3.30–3.41 Å", "structure": {"cell_A": [[4.345, 4.345, 0.0], [-4.345, 4.345, 0.0], [0.0, 0.0, 38.4]], "symbols": "Tb Te Tb Te Tb Te Tb Te Tb Te Tb Te Tb Te Tb Te Se Se Cu Cu Se Se Se Se Cu Cu Se Se Se Se Cu Cu Se Se Se Se Cu Cu Se Se", "substrate_atoms": 16, "positions_from_the_learned_potential_A": [[-2.16, 6.48, 8.05], [0.02, 8.65, 7.43], [0.02, 8.65, 10.54], [-2.15, 6.48, 10.99], [-2.15, 6.49, 14.04], [0.03, 8.65, 13.89], [0.03, 8.64, 17.81], [-2.14, 6.48, 17.03], [2.19, 6.48, 8.05], [0.02, 4.3, 7.43], [0.02, 4.3, 10.54], [2.19, 6.48, 10.99], [2.2, 6.47, 14.05], [0.02, 4.31, 13.82], [0.07, 4.22, 18.58], [2.19, 6.45, 17.04], [3.63, 4.85, 30.97], [0.32, 3.81, 30.97], [-1.71, 2.64, 30.18], [2.47, 2.81, 30.18], [-2.94, 4.88, 29.93], [0.35, 5.93, 29.93], [2.1, 3.32, 27.79], [-1.2, 2.27, 27.79], [0.94, 5.52, 27.36], [1.0, 1.13, 27.36], [-0.16, 7.68, 26.74], [-1.19, 4.36, 26.74], [0.52, 1.77, 24.69], [1.6, 5.07, 24.62], [-0.62, 4.01, 24.33], [3.81, 3.89, 24.34], [-1.73, 6.18, 23.59], [-2.68, 2.86, 23.59], [2.75, 4.41, 20.02], [0.07, 3.18, 21.23], [-2.14, 2.34, 21.2], [2.24, 2.25, 21.18], [-2.59, 4.42, 19.91], [0.08, 5.75, 20.87]], "relaxed_positions_A": [[-2.16, 6.48, 8.05], [0.02, 8.65, 7.43], [0.02, 8.65, 10.54], [-2.15, 6.48, 10.99], [-2.18, 6.49, 14.13], [0.01, 8.65, 13.82], [-0.03, 8.43, 17.98], [-2.36, 6.52, 17.02], [2.19, 6.48, 8.05], [0.02, 4.3, 7.43], [0.02, 4.3, 10.54], [2.19, 6.48, 10.99], [2.2, 6.5, 14.14], [0.01, 4.33, 13.76], [-0.02, 3.8, 19.1], [2.31, 6.5, 17.04], [3.79, 4.74, 30.87], [0.49, 3.7, 30.87], [-1.55, 2.54, 30.08], [2.63, 2.71, 30.08], [-2.78, 4.77, 29.84], [0.52, 5.82, 29.83], [2.26, 3.22, 27.69], [-1.04, 2.16, 27.69], [1.11, 5.42, 27.26], [1.16, 1.02, 27.26], [0.01, 7.57, 26.64], [-1.03, 4.26, 26.64], [0.7, 1.67, 24.75], [1.69, 5.04, 24.56], [-0.48, 3.88, 24.1], [3.85, 3.88, 24.28], [-1.58, 6.13, 23.59], [-2.7, 2.81, 23.51], [2.55, 4.6, 20.14], [0.01, 3.04, 21.76], [-2.23, 2.42, 21.14], [2.25, 2.4, 21.23], [-2.58, 4.63, 20.07], [-0.02, 6.41, 20.09]], "largest_force_eV_per_A": 0.027}, "notes_on_the_results": {"warnings": ["The joined cell has rearranged, moving an atom of Tb in TbTe by 2.1 Å and an atom of Se in CuSe₂ by 1.9 Å, and another search could end elsewhere.", "The crystals have begun to react or mix, and the values include that. These atoms have lost at least half of their shortest bonds to their own crystal, and are bonded to the other: 1 Tb of TbTe (from Te to Se) and 1 Se of CuSe₂ (from Cu to Tb)."]}, "run_times": ["structure search with the learned potential PET-MAD and D3 (40 atoms): 126 s on 16 vCPUs (AMD EPYC).", "r²SCAN+rVV10 relaxation of a slab in our DFT code, 3 runs (16 to 40 atoms): 36 to 230 s each on 16 vCPUs (AMD EPYC).", "r²SCAN+rVV10 single point of a slab in our DFT code, 3 runs (16 to 40 atoms): 12 to 99 s each on 16 vCPUs (AMD EPYC)."]}